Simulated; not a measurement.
{"formula": "SrHgZnF6", "space_group": "P-31c", "property": "band gap", "method": {"name": "HSE06, without phonons or spin–orbit coupling, but for the values that name the coupling", "program": "dft"}, "notes": ["HSE06's band edges were sought on its k-mesh, at points where the ground state's bands lie at or near their edges, and where its own levels pointed to a narrower gap. So a place that symmetry doesn't fix is usually taken from those bands, and is only rough.", "The change that spin–orbit coupling makes to the gap is from HSE06 made self-consistent with it.", "Coordinates of k are in the reciprocal axes of the conventional cell."], "structure": {"cell": {"a": 5.681, "c": 10.123}, "sites": [["Sr", "2b", 0, 0, 0], ["Hg", "2c", "1/3", "2/3", 0.25], ["Zn", "2d", "2/3", "1/3", 0.25], ["F", "12i", 0.0364, 0.3687, 0.6382]], "relaxed_in": "r²SCAN", "starting_structure": "a calculated one from the Alexandria database"}, "values": {"band_gap_eV": 4.93, "gap_type": "indirect", "valence_top_at": "near k = (0.66, −0.33, 0.25)", "conduction_bottom_at": "Γ", "least_direct_gap_eV": 4.97, "least_direct_gap_at": "Γ", "band_gap_with_spin_orbit_eV": 4.83, "gap_type_with_spin_orbit": "direct, or nearly so", "least_direct_gap_with_spin_orbit_eV": 4.83}, "ground_state": {"method": "r²SCAN", "program": "dft", "energy_above_hull_meV_per_atom": 54, "band_gap_eV": 3.41, "band_gap_with_spin_orbit_eV": 3.35, "magnetic_order": "none"}, "notes_on_the_results": {"on_the_method": {"known_error": "In our tests on ten ionic halides to which it gave 4 to 6 eV, HSE06 was 1.1 to 2.6 eV narrower than the measured band gap."}}, "run_times": {"this_property": ["HSE06 single point with band energies, 2 runs (18 atoms, bands at 1 k-point): 27 s (18 k-points) and 40 s (32 k-points) on 16 vCPUs (Intel Xeon).", "HSE06+SOC single point with band energies (18 atoms, 18 k-points, bands at 1 k-point): 92 s on 32 vCPUs (Intel Xeon).", "Together these used 67 vCPU-minutes."]}}